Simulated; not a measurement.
{"formula": "Pb2OsO5(OH)", "space_group": "Cm", "property": "Bader charges", "method": {"name": "r²SCAN, with Bader's analysis of the density", "program": "our DFT code", "known_error": "In our tests on over 100 crystals, our DFT code's and VASP's mean charges of an element differed by 0.01 e in the median, and by about 0.3 e at most, in perchlorates, where our DFT code's match a calculation with all the electrons."}, "notes": ["Sites are numbered by element in the order of the structure's list, and are given only where an element's atoms differ by 0.05 e or more.", "A Bader charge is not an oxidation state: in a salt it's usually smaller, and in an alloy it also counts how the atoms share the space.", "Our own script averages the atoms' charges, and gives any maximum of the density on a bond between two like atoms of a non-metal or metalloid to those atoms.", "The values leave out spin–orbit coupling.", "The remaining notes are on the crystal's structure and ground state.", "With spin–orbit coupling a gap in r²SCAN is usually too narrow, so it needn't be nearer the real one than the gap without.", "r²SCAN can choose the wrong magnetic order, or give one to a crystal that really has none."], "caution": "The crystal's structure or ground state is in some doubt; see the notes after the results.", "values": {"mean_charges_e": {"Pb": 1.49, "Os": 2.64, "O": -1.04, "H": 0.61}, "charges_of_unlike_sites_e": {"O1": -1.21, "O2": -1.06, "O3": -0.84, "O4": -0.98, "O5": -1.08}, "mean_basin_volumes_Å3": {"Pb": 21.2, "Os": 9.8, "O": 13.9, "H": 2.0}}, "structure": {"cell": {"a": 7.567, "b": 9.191, "c": 5.213, "beta": 130.7}, "sites": [["Pb", "4b", 0, 0.2042, 0], ["Os", "2a", 0.4647, 0, 0.3871], ["O", "2a", 0.1391, 0, 0.8646], ["O", "2a", 0.2169, 0, 0.3913], ["O", "2a", 0.5686, 0, 0.1719], ["O", "2a", 0.7337, 0, 0.8253], ["O", "4b", 0.4473, 0.2067, 0.3936], ["H", "2a", 0.1585, 0, 0.6968]], "relaxed_in": "r²SCAN", "starting_structure": "a calculated one from the Alexandria database"}, "ground_state": {"method": "r²SCAN", "program": "our DFT code", "energy_above_hull_meV_per_atom": 0, "magnetic_order": "antiferromagnetic"}, "notes_on_the_results": {"notes": ["The remaining notes are on the crystal's structure and ground state.", "In r²SCAN, a gap as narrow as this crystal's is often half the real one, or less."]}, "run_times": {"this_property": ["Our DFT code, r²SCAN single point with Bader charges (20 atoms, 192 k-points, spin-polarised): 86 s on 16 vCPUs (Intel Xeon)."]}}